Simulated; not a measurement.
{"formula": "TiPd9Te2", "space_group": "P4/mmm", "property": "electric field gradients and quadrupole couplings", "method": {"name": "r²SCAN", "program": "our DFT code", "known_error": "In our tests on 74 crystals, 83 quadrupole couplings of various elements lay typically 10% from the measured ones, and within 25% four times in five, though small ones can be far off."}, "notes": ["The gradients are for atoms at rest. Vzz is the tensor's principal value of largest size. A coupling is the size of eQVzz/h, for the isotope's tabulated quadrupole moment Q (Stone, IAEA, INDC(NDS)-0833, 2021). A site's number counts its element's sites in the structure's order.", "Spin–orbit coupling is left out, which can move the gradients at and beside Te. In our tests it moved some heavy elements' by next to nothing, and Bi's in Bi₂Se₃ by over half.", "At Pd1, Pd2, Pd3 and Pd4, a coarser mesh of k-points may change the gradient by up to a quarter, or by 0.04 × 10²¹ V/m² where it is small."], "caution": "Some of these results are doubtful; see the notes after them.", "structure": {"cell": {"a": 3.969, "c": 12.355}, "sites": [["Ti", "1a", 0, 0, 0], ["Pd", "1c", 0.5, 0.5, 0], ["Pd", "2e", 0, 0.5, 0.5], ["Pd", "2h", 0.5, 0.5, 0.3178], ["Pd", "4i", 0, 0.5, 0.15], ["Te", "2g", 0, 0, 0.3372]], "relaxed_in": "r²SCAN", "starting_structure": "a calculated one from the Alexandria database"}, "values": {"sites": {"Ti": {"Vzz_1e21_V_per_m2": 0.35, "asymmetry": 0.0, "Vzz_axis": "along c", "isotope": "49Ti", "quadrupole_coupling_size_MHz": 2.09, "highest_NQR_line_MHz": 0.448}, "Pd1": {"Vzz_1e21_V_per_m2": -7.83, "asymmetry": 0.0, "isotope": "105Pd", "quadrupole_coupling_size_MHz": 125, "highest_NQR_line_MHz": 37.5}, "Pd2": {"Vzz_1e21_V_per_m2": -9.17, "asymmetry": 0.35, "isotope": "105Pd", "quadrupole_coupling_size_MHz": 146, "highest_NQR_line_MHz": 42.9}, "Pd3": {"Vzz_1e21_V_per_m2": -8.48, "asymmetry": 0.0, "isotope": "105Pd", "quadrupole_coupling_size_MHz": 135, "highest_NQR_line_MHz": 40.6}, "Pd4": {"Vzz_1e21_V_per_m2": -9.04, "asymmetry": 0.24, "isotope": "105Pd", "quadrupole_coupling_size_MHz": 144, "highest_NQR_line_MHz": 42.8}, "Te": {"Vzz_1e21_V_per_m2": null}}}, "ground_state": {"method": "r²SCAN", "program": "our DFT code", "energy_above_hull_meV_per_atom": 84, "magnetic_order": "none"}, "notes_on_the_results": {"notes": ["In 10²¹ V/m², Vzz comes out as +1.99 (asymmetry 0.00) at Te. That isn't given as a value, since it changes much with the k-points.", "The gradient at Pd1, Pd2, Pd3 and Pd4 is what is left of large parts that cancel. In our repeats of gradients over 0.3 × 10²¹ V/m² that passed our other checks, our DFT code's and VASP's sizes differed by over a quarter at 3 of 36 sites of Pd and 12 of 55 of Pt."]}, "run_times": {"this_property": ["Our DFT code, r²SCAN single point with electric field gradients (12 atoms, 972 k-points): 12 s on 16 vCPUs (Intel Xeon).", "Our DFT code, r²SCAN single point with electric field gradients (12 atoms, 486 k-points): 42 s on 4 vCPUs (Intel Xeon).", "Together these used 6.0 vCPU-minutes."]}}